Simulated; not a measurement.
{"formula": "RbKTlCl3", "space_group": "P2_1/m", "property": "electric field gradients and quadrupole couplings", "method": {"name": "r²SCAN+rVV10", "program": "dft", "known_error": "In our tests on 74 crystals, 83 quadrupole couplings of various elements lay typically 10% from the measured ones, and within 25% four times in five, though small ones can be far off."}, "notes": ["The gradients are for atoms at rest. Vzz is the tensor's principal value of largest size. A coupling is the size of eQVzz/h, for the isotope's tabulated quadrupole moment Q (Stone, IAEA, INDC(NDS)-0833, 2021). A site's number counts its element's sites in the structure's order.", "Spin–orbit coupling is left out, which can move the gradients at and beside Tl. In our tests it moved some heavy elements' by next to nothing, and Bi's in Bi₂Se₃ by over half.", "We haven't compared a gradient at Tl with measurement, so the known error doesn't cover it.", "The remaining notes are on the crystal's structure and ground state.", "Without spin–orbit coupling, the gap in r²SCAN+rVV10 of a halide of Tl or Pb is typically about 10% too narrow.", "With spin–orbit coupling a gap in r²SCAN+rVV10 is usually too narrow, so it needn't be nearer the real one than the gap without."], "caution": "Some of these results are doubtful; see the notes after them.", "values": {"sites": {"Rb": {"Vzz_1e21_V_per_m2": -1.13, "asymmetry": 0.99, "isotope": "87Rb", "quadrupole_coupling_size_MHz": 3.64, "highest_NQR_line_MHz": 2.09}, "K": {"Vzz_1e21_V_per_m2": -1.24, "asymmetry": 0.02, "isotope": "39K", "quadrupole_coupling_size_MHz": 1.81, "highest_NQR_line_MHz": 0.905}, "Tl": {"Vzz_1e21_V_per_m2": 8.41, "asymmetry": 0.54}, "Cl1": {"Vzz_1e21_V_per_m2": 2.46, "asymmetry": 0.18, "Vzz_axis": "along its bonds to K and Tl", "isotope": "35Cl", "quadrupole_coupling_size_MHz": 4.87, "highest_NQR_line_MHz": 2.45}, "Cl2": {"Vzz_1e21_V_per_m2": 0.97, "asymmetry": 0.87, "Vzz_axis": "along its bonds to K and Tl", "isotope": "35Cl", "quadrupole_coupling_size_MHz": 1.91, "highest_NQR_line_MHz": 1.07}, "Cl3": {"Vzz_1e21_V_per_m2": -1.92, "asymmetry": 0.38, "Vzz_axis": "towards a neighbouring Rb", "isotope": "35Cl", "quadrupole_coupling_size_MHz": 3.79, "highest_NQR_line_MHz": 1.94}}}, "structure": {"cell": {"a": 7.895, "b": 4.274, "c": 11.753, "beta": 103.27}, "sites": [["Rb", "2e", 0.1553, 0.25, 0.2004], ["K", "2e", 0.7327, 0.25, 0.4488], ["Tl", "2e", 0.3661, 0.25, 0.8661], ["Cl", "2e", 0.0555, 0.25, 0.6626], ["Cl", "2e", 0.5499, 0.25, 0.6553], ["Cl", "2e", 0.7859, 0.25, 0.0036]], "relaxed_in": "r²SCAN+rVV10", "starting_structure": "a calculated one from the Alexandria database"}, "ground_state": {"method": "r²SCAN+rVV10", "program": "dft", "energy_above_hull_meV_per_atom": 43, "magnetic_order": "none"}, "notes_on_the_results": {"notes": ["By Löwdin's projections, Cl1's p orbital along the axis of Vzz holds 1.85 electrons, and the two across it 1.93 each on average; Cl2's p orbital along the axis of Vzz holds 1.88 electrons, and the two across it 1.93 each on average; Cl3's p orbital along the axis of Vzz holds 1.89 electrons, and the two across it 1.84 each on average. These counts move charge from anions to cations, so they compare only between sites with like neighbours, and to about 0.03 electron. In our tests an imbalance of under 0.2 electron followed the gradient poorly.", "Where the asymmetry is near 1, Vzz's sign and axis say little."]}, "run_times": {"this_property": ["r²SCAN+rVV10 single point with electric field gradients (12 atoms, 100 k-points): 7 s on 16 vCPUs (AMD EPYC).", "r²SCAN+rVV10 single point (12 atoms, 100 k-points): 14 s on 16 vCPUs (Intel Xeon).", "Together these used 5.6 vCPU-minutes."]}}